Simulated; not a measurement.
{"material": "amorphous Ga₀.₉Hf₀.₁O₁.₅₅ on Ge₇Sn", "family": "amorphous insulators on silicon, germanium and other cubic channels", "design": {"channel": "Ge7Sn", "host": "Ga", "guest": "Hf", "share": 0.1, "nitrogen": 0}, "what": "one cell of amorphous Ga₀.₉Hf₀.₁O₁.₅₅", "formula": "Ga42Hf5O73", "method": "Quenched from the melt with the learned potential PET-MAD, which also gave the vibrations, and relaxed with its cell in r²SCAN (our DFT code). The gap with vibrations is from one snapshot, so its difference from the gap at rest is noisy. A gap is at Γ. It passes over one filled level for every 20 anions, and up to as many empty ones that are spread over fewer than ten atoms. The optical permittivity is from r²SCAN in VASP.", "check_against_measurements": {"summary": "This method failed its check, against internal photoemission from one group on 12 channels and photoemission from seven groups on silicon. Between channels, a change in the insulator's conduction edge over the channel's valence edge was 0.68 eV off (root mean square), where 0.5 was allowed and predicting no change gives 0.70. A change of insulator was 0.69 eV off for electrons, against 0.64, and 0.87 for holes, against 0.92. Without silica, both were about twice as far off as predicting no change. Against internal photoemission, the conduction edges of insulators other than silica lay 0.5 eV too low on silicon, on average, and 0.5 eV too high on germanium. Barriers for holes were 0.7 eV too high on average, and Al₂O₃'s and HfO₂'s on silicon 0.9 to 2.3 eV too high. Nine of the alloy channels weren't compared, SiGe among them. The channel's gap, which the barrier for electrons subtracts, is unchecked, as are the density, the permittivity and the bonds.", "properties": {}}, "caveats": ["By our own rule, a cell is partly crystallised if its cations' strongest Bragg peak is over half a perfect crystal's. Glassy ones have 0.15 to 0.4 of it, and some lie between.", "The hybrid's gaps of these glasses can miss those of real films by about 2 eV either way. Silica's is 9.9 eV against a measured 8.9 (Afanas'ev and Stesmans, 2000)."], "quench_ps": 13.8, "partly_crystallised": false, "density_g_cm3": 5.732, "optical_permittivity_zz": 3.691, "gap_ev": {"r2scan": 2.591, "hse06": 3.708, "dielectric_dependent_pbe0": 4.652, "dielectric_dependent_pbe0_with_vibrations": 4.525}, "cations": {"Ga": {"anions_around": 4.548, "median_bond_angstrom": 1.891}, "Hf": {"anions_around": 6.2, "median_bond_angstrom": 2.089}}, "largest_force_left_ev_angstrom": 0.051, "structure_from_learned_potential": {"lattice_angstrom": [[11.335, 0.0, 0.0], [0.0, 11.335, 0.0], [0.0, 0.0, 11.335]], "sites_fractional": [["O", 0.3585, 0.1818, 0.1328], ["O", 0.4373, 0.4206, 0.2576], ["O", 0.5363, 0.0881, 0.9422], ["O", 0.5123, 0.9808, 0.7542], ["O", 0.9477, 0.1642, 0.3533], ["O", 0.3442, 0.8633, 0.9018], ["O", 0.7827, 0.1218, 0.0605], ["Ga", 0.5772, 0.6696, 0.8174], ["O", 0.6342, 0.5441, 0.428], ["O", 0.9574, 0.863, 0.412], ["O", 0.5672, 0.5261, 0.9237], ["O", 0.3701, 0.1832, 0.3943], ["O", 0.9973, 0.7245, 0.1769], ["O", 0.5387, 0.1877, 0.6236], ["Ga", 0.2561, 0.4722, 0.6487], ["O", 0.8001, 0.4135, 0.0528], ["Ga", 0.554, 0.9578, 0.2438], ["Ga", 0.1899, 0.8811, 0.5265], ["Hf", 0.184, 0.2468, 0.0495], ["Hf", 0.353, 0.7807, 0.2957], ["O", 0.1786, 0.6196, 0.9939], ["Ga", 0.9168, 0.5266, 0.4426], ["Ga", 0.9475, 0.3793, 0.9572], ["Ga", 0.0187, 0.6146, 0.027], ["Ga", 0.019, 0.0736, 0.7249], ["Hf", 0.9054, 0.8142, 0.5852], ["Ga", 0.2355, 0.1678, 0.7753], ["O", 0.0586, 0.6081, 0.4125], ["O", 0.2533, 0.8479, 0.1477], ["Ga", 0.0151, 0.024, 0.3998], ["Ga", 0.2626, 0.7639, 0.0081], ["Ga", 0.4858, 0.444, 0.8063], ["O", 0.835, 0.5799, 0.3018], ["O", 0.5923, 0.7894, 0.9203], ["Hf", 0.2456, 0.0258, 0.1983], ["Hf", 0.6725, 0.6659, 0.2957], ["Ga", 0.9971, 0.0662, 0.1067], ["O", 0.0853, 0.223, 0.7222], ["O", 0.5618, 0.3122, 0.4335], ["O", 0.3141, 0.1193, 0.6415], ["Ga", 0.2266, 0.4773, 0.9326], ["O", 0.3302, 0.3418, 0.5849], ["Ga", 0.496, 0.9309, 0.9175], ["O", 0.8387, 0.6437, 0.5429], ["O", 0.7372, 0.155, 0.4885], ["Ga", 0.6761, 0.5816, 0.5892], ["O", 0.4337, 0.6549, 0.7489], ["O", 0.9507, 0.3903, 0.3293], ["O", 0.8741, 0.2843, 0.8509], ["Ga", 0.9677, 0.8707, 0.898], ["Ga", 0.0269, 0.3388, 0.6188], ["O", 0.0984, 0.4773, 0.6431], ["Ga", 0.8209, 0.1452, 0.9034], ["Ga", 0.4217, 0.0005, 0.6258], ["O", 0.2135, 0.3965, 0.3435], ["O", 0.166, 0.0315, 0.4694], ["O", 0.7387, 0.3185, 0.2782], ["O", 0.165, 0.0642, 0.0457], ["Ga", 0.0784, 0.2902, 0.3376], ["O", 0.1211, 0.8135, 0.8964], ["O", 0.6328, 0.5205, 0.1869], ["Ga", 0.5681, 0.1439, 0.7816], ["Ga", 0.5948, 0.4178, 0.3156], ["O", 0.7453, 0.9038, 0.5738], ["O", 0.2755, 0.6171, 0.2655], ["O", 0.8987, 0.7217, 0.972], ["O", 0.8939, 0.7923, 0.7633], ["Ga", 0.4149, 0.7006, 0.5944], ["Ga", 0.0482, 0.7515, 0.3263], ["O", 0.8837, 0.3808, 0.5376], ["O", 0.718, 0.6097, 0.7549], ["O", 0.1626, 0.0206, 0.7785], ["O", 0.0042, 0.2242, 0.0731], ["O", 0.7156, 0.7414, 0.1367], ["Ga", 0.546, 0.7438, 0.0764], ["O", 0.1154, 0.3611, 0.9267], ["O", 0.3012, 0.2123, 0.9104], ["Ga", 0.224, 0.873, 0.7859], ["O", 0.9248, 0.9305, 0.0538], ["Ga", 0.5726, 0.1478, 0.4416], ["O", 0.3146, 0.8636, 0.6397], ["O", 0.516, 0.291, 0.8501], ["Ga", 0.2129, 0.5466, 0.3999], ["O", 0.5588, 0.4621, 0.6561], ["O", 0.3006, 0.5876, 0.5391], ["O", 0.7279, 0.1073, 0.7659], ["Ga", 0.257, 0.1951, 0.509], ["O", 0.1803, 0.2109, 0.2371], ["Ga", 0.8342, 0.2679, 0.4126], ["O", 0.3935, 0.9579, 0.2856], ["O", 0.5219, 0.9977, 0.4974], ["Ga", 0.6901, 0.2018, 0.162], ["O", 0.5225, 0.905, 0.0944], ["Ga", 0.8604, 0.6425, 0.8244], ["O", 0.6498, 0.8481, 0.3394], ["O", 0.5045, 0.7013, 0.2379], ["O", 0.32, 0.4609, 0.8008], ["O", 0.9337, 0.0287, 0.8544], ["O", 0.6101, 0.106, 0.2754], ["O", 0.9345, 0.0256, 0.5965], ["O", 0.3012, 0.4114, 0.0645], ["Ga", 0.863, 0.7959, 0.1153], ["Ga", 0.6428, 0.4411, 0.0414], ["Ga", 0.7721, 0.0608, 0.6155], ["Ga", 0.4541, 0.218, 0.9968], ["O", 0.577, 0.2965, 0.0847], ["Ga", 0.8702, 0.4528, 0.1975], ["O", 0.3998, 0.6586, 0.0478], ["O", 0.1075, 0.2584, 0.4969], ["Ga", 0.4925, 0.336, 0.5773], ["O", 0.4275, 0.7844, 0.455], ["O", 0.0793, 0.8268, 0.628], ["O", 0.5884, 0.7218, 0.5906], ["Ga", 0.3369, 0.2905, 0.2763], ["Ga", 0.3662, 0.5332, 0.1563], ["O", 0.1941, 0.8014, 0.3846], ["O", 0.0048, 0.4742, 0.105], ["Ga", 0.604, 0.8555, 0.4966], ["O", 0.961, 0.5325, 0.8784], ["O", 0.071, 0.9988, 0.2436]]}, "structure_after_r2scan": {"lattice_angstrom": [[11.313, 0.256, -0.328], [0.256, 11.359, -0.087], [-0.328, -0.087, 11.263]], "sites_fractional": [["O", 0.3547, 0.2274, 0.1273], ["O", 0.448, 0.425, 0.2572], ["O", 0.5291, 0.1113, 0.9494], ["O", 0.4975, 0.9967, 0.762], ["O", 0.9357, 0.1631, 0.359], ["O", 0.3406, 0.8671, 0.8973], ["O", 0.7821, 0.127, 0.0701], ["Ga", 0.5924, 0.68, 0.8134], ["O", 0.6447, 0.5559, 0.433], ["O", 0.9526, 0.8513, 0.4187], ["O", 0.5835, 0.5399, 0.9228], ["O", 0.3899, 0.19, 0.3967], ["O", 0.9951, 0.7254, 0.1733], ["O", 0.5334, 0.1939, 0.6237], ["Ga", 0.238, 0.4864, 0.6328], ["O", 0.8163, 0.4279, 0.0618], ["Ga", 0.5356, 0.9604, 0.2507], ["Ga", 0.1878, 0.8728, 0.5196], ["Hf", 0.1844, 0.201, 0.0557], ["Hf", 0.3573, 0.7649, 0.2915], ["O", 0.189, 0.6139, 0.9993], ["Ga", 0.9424, 0.5207, 0.4562], ["Ga", 0.9576, 0.3791, 0.9659], ["Ga", 0.0339, 0.6153, 0.0365], ["Ga", 0.0139, 0.0799, 0.7262], ["Hf", 0.9091, 0.8047, 0.5889], ["Ga", 0.2349, 0.1632, 0.766], ["O", 0.0725, 0.6012, 0.3996], ["O", 0.2394, 0.8245, 0.1521], ["Ga", 0.991, 0.0161, 0.4083], ["Ga", 0.2643, 0.7659, 0.0016], ["Ga", 0.467, 0.4771, 0.8133], ["O", 0.8481, 0.5893, 0.3104], ["O", 0.5927, 0.8043, 0.9154], ["Hf", 0.2006, 0.9878, 0.2321], ["Hf", 0.6816, 0.6696, 0.2969], ["Ga", 0.9397, 0.0711, 0.1207], ["O", 0.0774, 0.2288, 0.7266], ["O", 0.5722, 0.3245, 0.4464], ["O", 0.3063, 0.1231, 0.6283], ["Ga", 0.2237, 0.467, 0.9312], ["O", 0.3364, 0.3607, 0.5814], ["Ga", 0.4853, 0.9509, 0.9236], ["O", 0.8584, 0.6393, 0.5509], ["O", 0.7275, 0.1418, 0.4898], ["Ga", 0.6764, 0.5785, 0.5972], ["O", 0.4384, 0.6465, 0.7567], ["O", 0.9629, 0.3914, 0.3338], ["O", 0.8677, 0.2894, 0.8625], ["Ga", 0.9691, 0.8735, 0.899], ["Ga", 0.0239, 0.3273, 0.6065], ["O", 0.0781, 0.4756, 0.5999], ["Ga", 0.8191, 0.1503, 0.9041], ["Ga", 0.4139, 0.9976, 0.6226], ["O", 0.2222, 0.3789, 0.3403], ["O", 0.1547, 0.012, 0.4419], ["O", 0.7302, 0.3102, 0.2851], ["O", 0.178, 0.0304, 0.0637], ["Ga", 0.0753, 0.2704, 0.3333], ["O", 0.123, 0.8132, 0.8951], ["O", 0.6369, 0.5232, 0.1924], ["Ga", 0.556, 0.1553, 0.7872], ["Ga", 0.6031, 0.4233, 0.3239], ["O", 0.7465, 0.8946, 0.5816], ["O", 0.2904, 0.6023, 0.2522], ["O", 0.9038, 0.7098, 0.9694], ["O", 0.9053, 0.7888, 0.7652], ["Ga", 0.4144, 0.6974, 0.599], ["Ga", 0.0428, 0.7446, 0.3265], ["O", 0.8748, 0.3679, 0.5363], ["O", 0.7333, 0.6075, 0.7572], ["O", 0.1626, 0.0199, 0.7649], ["O", 0.0023, 0.2078, 0.0753], ["O", 0.7146, 0.7418, 0.1356], ["Ga", 0.5491, 0.7539, 0.067], ["O", 0.126, 0.3475, 0.9549], ["O", 0.2961, 0.1939, 0.9099], ["Ga", 0.2156, 0.8669, 0.7766], ["O", 0.9013, 0.9279, 0.0389], ["Ga", 0.559, 0.1541, 0.4483], ["O", 0.3197, 0.8592, 0.6335], ["O", 0.4939, 0.3122, 0.8342], ["Ga", 0.2239, 0.5364, 0.3786], ["O", 0.563, 0.4763, 0.662], ["O", 0.2957, 0.5939, 0.5309], ["O", 0.7187, 0.1089, 0.7707], ["Ga", 0.2786, 0.2271, 0.5048], ["O", 0.177, 0.176, 0.2468], ["Ga", 0.8161, 0.2575, 0.4222], ["O", 0.3783, 0.948, 0.2907], ["O", 0.5188, 0.9957, 0.5044], ["Ga", 0.6727, 0.2001, 0.1671], ["O", 0.5152, 0.9141, 0.0942], ["Ga", 0.8801, 0.6346, 0.8207], ["O", 0.6446, 0.8482, 0.3473], ["O", 0.511, 0.7063, 0.231], ["O", 0.2921, 0.4781, 0.7875], ["O", 0.9361, 0.0341, 0.853], ["O", 0.5933, 0.1084, 0.2744], ["O", 0.93, 0.0276, 0.5933], ["O", 0.3704, 0.4308, 0.011], ["Ga", 0.8564, 0.7921, 0.1024], ["Ga", 0.6564, 0.4495, 0.0428], ["Ga", 0.7629, 0.0529, 0.6219], ["Ga", 0.443, 0.2606, 0.9882], ["O", 0.5882, 0.3082, 0.0722], ["Ga", 0.8948, 0.471, 0.2034], ["O", 0.4089, 0.67, 0.0383], ["O", 0.1171, 0.2484, 0.4944], ["Ga", 0.5033, 0.349, 0.5889], ["O", 0.4371, 0.7695, 0.4555], ["O", 0.0932, 0.8203, 0.6325], ["O", 0.5887, 0.7266, 0.6171], ["Ga", 0.3534, 0.2966, 0.2745], ["Ga", 0.396, 0.5368, 0.1378], ["O", 0.1939, 0.7969, 0.373], ["O", 0.0249, 0.478, 0.1153], ["Ga", 0.597, 0.8485, 0.5038], ["O", 0.9845, 0.5212, 0.876], ["O", 0.0181, 0.9832, 0.2413]]}, "run_times": ["r²SCAN and HSE06 on the channel's crystal in our DFT code (8 atoms): 55 s on 16 vCPUs (Intel Xeon).", "melt, quench and vibrations of the glass with PET-MAD, 6 runs (120 atoms): 2,593 to 2,874 s each on 4 vCPUs (AMD EPYC).", "r²SCAN relaxation of the glass in our DFT code, 6 runs (120 atoms): 208 to 909 s each on 16 vCPUs (AMD EPYC, Intel Xeon).", "levels of the glass in our DFT code, once with HSE06 and twice with dielectric-dependent PBE0, 6 runs (120 atoms): 415 to 1,217 s each on 16 vCPUs (AMD EPYC, Intel Xeon).", "melt and quench of the insulator on the channel with PET-MAD, 10 runs (257 atoms): 720 to 2,070 s each on 16 vCPUs (AMD EPYC, Intel Xeon).", "r²SCAN relaxation of the stack in our DFT code, 10 runs (257 atoms): 458 to 1,048 s each on 16 vCPUs (AMD EPYC, Intel Xeon)."]}